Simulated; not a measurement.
{"formula": "Sr7Hf(BO3)6", "space_group": "R-3", "property": "point defect", "of": {"defect": "Hf vacancy"}, "method": {"name": "r²SCAN supercell at one k-point, searched from several starting structures in PBEsol, relaxed in VASP, given its energies by single points in our DFT code, corrected for its size, and set against HSE06's band edges", "program": "VASP 6.6.1 for the supercells' structures, with our DFT code for their energies, our DFT code for the band edges and the permittivity, and pydefect 0.10.1 for the correction", "known_error": "This sort of defect wasn't checked systematically, but donors' levels deeper than 0.1 eV were 0.4 eV from measured ones on average, and anion vacancies' 0.6 eV, and localised holes were up to 0.8 eV too deep; formation energies were 0.5 eV off for Schottky and Frenkel pairs, nearly all in halides, and a like calculation of neutral oxygen vacancies was 0.8 eV off. All those tests but the oxygen vacancies' had VASP's energies for the supercells, and not our DFT code's. The cells weren't relaxed again in our DFT code, which would usually change the energies only slightly. A capture's relaxation and emission peak are more sensitive to that."}, "notes": ["Charges from +2 to −4 were calculated, in a supercell of 64 atoms whose images lie 9.6 Å apart. There, at one mean-value k-point, away from Γ, VASP relaxed 53 defect structures with PBEsol, and then, with r²SCAN, the best at each charge that the defect held. A relaxation stops, often at its first step in the second functional, once it is predicted to gain under 4 meV more in the first or 8 meV in the second, and that gain is counted. One that runs out of steps may have up to 50 meV left. The size correction (after Kumagai and Oba) uses a static permittivity of 10.5 to 11.1 by axis.", "The remaining notes are on the crystal's structure and ground state.", "The gap in r²SCAN is typically 20 to 30% too narrow, by our tests."], "caution": "Some of these results are doubtful; see the notes after them.", "structure": {"cell": {"a": 12.497, "c": 9.413}, "sites": [["Sr", "3a", 0, 0, 0], ["Sr", "18f", 0.0406, 0.4628, 0.316], ["Hf", "3b", 0, 0, 0.5], ["B", "18f", 0.0553, 0.1988, 0.2429], ["O", "18f", 0.0067, 0.7428, 0.7992], ["O", "18f", 0.0399, 0.1561, 0.3844], ["O", "18f", 0.0475, 0.8669, 0.1581]], "relaxed_in": "r²SCAN", "starting_structure": "a calculated one from the Materials Cloud three-dimensional crystals database, as copied in the data set Massive Atomic Diversity"}, "values": {"host_band_gap_eV": 6.12, "stable_charges": [-1, -2, -3, -4], "further_charges_may_be_stable": true, "transition_levels": [{"charges": "-1/-2", "above_valence_band_eV": null, "below_conduction_band_eV": null}, {"charges": "-2/-3", "above_valence_band_eV": null, "below_conduction_band_eV": null}, {"charges": "-3/-4", "above_valence_band_eV": 2.92, "below_conduction_band_eV": 3.21, "kind": "hole localised at the defect"}], "formation_energy_with_fermi_level_at_valence_band_top_eV": {"-1": null, "-2": 9.0, "-3": 9.89, "-4": 12.81}, "formation_energy_with_fermi_level_in_mid_gap_eV": 0.56, "growth_for_these_energies": {"favours_the_defect": "most", "chemical_potentials_from_elements_at_0_K_eV": {"Hf": -9.46}, "in_equilibrium_with": ["O₂ gas at 1000 K and 1 bar", "solid Sr₃(BO₃)₂ from the Materials Project", "solid SrB₂O₄ from the Materials Project"]}, "opposite_growth": {"chemical_potentials_from_elements_at_0_K_eV": {"Hf": -2.66}, "in_equilibrium_with": ["solid Sr₃(BO₃)₂ from the Materials Project", "solid HfB₂ from the Materials Project", "solid SrHfO₃ from the Materials Project"], "adds_to_formation_energy_eV": 6.79}, "unpaired_electrons": {"-2": 0, "-3": 1, "-4": 0}, "capture_of_a_carrier": {"charge_before": -3, "captures": "electron", "zero_phonon_line_eV": 3.21, "relaxation_energy_eV": 1.5, "mean_phonon_energy_meV": 76, "huang_rhys_factor": null, "classical_barrier_to_nonradiative_capture_eV": 0.49, "emission_peak_if_radiative_eV": 1.71, "emission_width_at_300_K_eV": 0.84}}, "ground_state": {"method": "r²SCAN", "program": "our DFT code", "energy_above_hull_meV_per_atom": 0, "magnetic_order": "none"}, "notes_on_the_results": {"notes": ["Aligned by the mean electrostatic potential, HSE06's valence-band top lies 0.83 eV below r²SCAN's, and its conduction-band bottom 0.30 eV above r²SCAN's, whose gap is 4.99 eV with the supercell's settings. These values leave out spin–orbit coupling, which hardly changes the ground state's gap. Unless it is said below, a deep level stays put while those edges move, so its depth changes by that edge's shift.", "The formation energies and levels are from single points in our DFT code with r²SCAN, at the same k-point, on the structures that VASP relaxed: the perfect cell's and the defect's at charges of +2, +1, 0, −1, −2, −3 and −4, and also as the trapped hole distorts it. The elements' energies are our DFT code's too, as the chemical potentials are. The structures, the spins, the orbitals that decide which states count, the band masses and the relaxation that follows a capture are VASP's. So are r²SCAN's own gap and band edges above, and the energy by which the perfect crystal traps a carrier, which therefore compares only roughly with the energies here.", "The level (−1/−2) isn't settled: at a charge of −1, its hole might trap itself in so polar a crystal, and no distortion that would trap it was calculated. The level (−2/−3) isn't settled, since if the localised hole comes out too deep, it comes out too near the valence band. The crossing (−2/−4) doesn't depend on that, and lies 1.91 eV above the valence-band top. At the level (−3/−4) the hole is localised on a pair of O that were 2.36 Å apart. Its energy is taken from the orbital that it empties, in the distorted cell with that orbital filled, since r²SCAN would spread it out, and moves with the valence-band top from r²SCAN to HSE06. It isn't known whether the defect can turn positive.", "At a charge of −4, its 6 nearest O (at first 2.07 Å away) move about 0.6 Å outwards. At a charge of −2, one O atom nearby moves 1.2 Å towards the site, and then has 1 B at 1.35 Å, while 4 other O atoms move 0.6 to 1.1 Å, and two O have formed a bond of 1.50 Å. At a charge of −3 the defect has the localised hole. It is shared by two O, which close from 2.36 to 2.18 Å and hold 50% and 41% of its orbital.", "At a charge of −3 the defect can capture an electron from the conduction-band bottom, which frees 3.21 eV. The atoms then move, by 4.5 amu^½ Å in mass-weighted distance, and give 1.50 eV to phonons, so the emission peaks at 1.71 eV. Of that relaxation, 0.55 eV is the correction for the cell's size, mostly for the ions' polarisation beyond it. The motion and its forces are only those within the cell. By the forces that set off that motion, the phonons' mean energy is 76 meV, and so the Huang–Rhys factor is 20. That makes the band 0.79 eV wide at half its height in the cold, and 0.84 eV at 300 K. The two states' parabolas cross 0.49 eV up, which is the classical barrier to capture without light. Any error in HSE06's gap passes into these energies. Stiff modes rule the phonons' mean energy, and far softer ones the atoms' motion, so that Huang–Rhys factor can't be trusted. The electron is taken from its band's edge, though by this method it first traps itself in this crystal, by 0.88 eV, which would lower the zero-phonon line by as much. In our tests in GaN, this method's emission peaks were 0.15 to 0.9 eV too low.", "At a charge of 0 at least one starting structure didn't settle, or rearranged the whole cell, and is left out. At a charge of −2 or above, the vacancy's holes can bond the anions around it in many ways. So further starting structures brought those anions together, or moved one towards the empty site. The most promising new structures, if any, were also relaxed in r²SCAN, and count where it finds them clearly lower. A still lower one isn't ruled out.", "These further numbers aren't settled. States at a charge of +2, 0 and −1 aren't counted, since this method can't put a further, loosely held hole on the same footing as the trapped first one. If they are counted, then by r²SCAN's own states, at +2, +1, 0, −1, −2, −3 and −4, without the trapped one, (+2/0) lies 0.71 eV above the valence-band top, (0/−1) lies 1.23 eV above the valence-band top and (−1/−2) lies 1.30 eV above the valence-band top. A carrier in a wide orbital is counted from its band edge there, and moves with it from r²SCAN to HSE06. The energy of so spread a hole depends on the cell. At its one k-point, the perfect crystal's highest filled level lies 0.03 eV below the valence-band top.", "By this method a hole also traps itself in the perfect crystal, by 1.04 eV, so no more than the rest of its depth binds it to the defect. Whether a charge more positive than −1 is stable isn't known, since that turns on an energy that this method can't give.", "These numbers aren't settled, and are only for information. With the Fermi level at the valence-band top, the formation energy came out at 8.53 eV or less at a charge of 0 and 8.75 eV or less at −1. A bound isn't a run's energy, but that of the next charge with a weakly bound carrier added. Counted from the valence-band top, the runs put the level (−2/−3) at 0.89 eV.", "O₂ is taken as no richer than at 1000 K and 1 bar, and all else is at 0 K. With the Fermi level less than 2.92 eV below the conduction-band bottom its energy is below zero, so it would form until it had pushed the Fermi level back.", "The size correction reaches 3.9 eV, so the energy at a charge of −4 is less sure. The charge −3 may not be stable, since its hole moves with a band edge that may lie far beyond HSE06's. Only the nearest neighbours are listed, so longer bonds may be left out. HSE06 often makes so wide a gap too narrow, by a few tenths of an eV or, in the widest, by over 2 eV, so levels may lie further from one edge or both than is given, and one just inside the true gap may be missed. The edges' error also passes into the formation energies of charged states, and of those with a shallow or localised carrier."]}, "run_times": {"this_property": ["Our DFT code, HSE06 single point with band energies (32 atoms, 3×3×3 k-mesh, bands at 1 k-point): 1.9 min on 16 vCPUs (AMD EPYC).", "Our DFT code, r²SCAN single point with band energies (32 atoms, 54 k-points, bands at 4 k-points): 10 s on 16 vCPUs (AMD EPYC).", "Our DFT code, r²SCAN DFPT Γ-point phonons, permittivity and Born charges with their ground state (32 atoms, 3×3×3 k-mesh, further k-points of its own for the field's response): 76 s on 16 vCPUs (AMD EPYC).", "pydefect, finite-size charge corrections, 58 runs: 2 to 4 s each on 4 vCPUs, summing to 2.1 min.", "Our DFT code, r²SCAN single point, 9 runs (1 k-point): from 16 s (63 atoms, charged cell) to 88 s (63 atoms, spin-polarised, charged cell) on 4 vCPUs (Intel Xeon), summing to 6.4 min.", "Our DFT code, r²SCAN single point with band energies (32 atoms, 54 k-points, bands at 12 k-points): 25 s on 4 vCPUs (Intel Xeon).", "Its runs, timed or not, include those on the perfect crystal, and any on an element, but not those behind its hull of competing phases."]}}